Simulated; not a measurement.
{"material": "amorphous Ni₅₀B₂₈W₂₂", "nominal_atomic_percent": {"B": 28.0, "Ni": 50.0, "W": 22.0}, "how_its_cells_were_made": "The learned potential PET-MAD-S 1.6 cooled 6 melts of about 100 atoms (starting temperature 3600 to 4200 K) at 98 to 120 K/ps, with its pressure corrected to DFT's, to 45% of their starting temperature, and then to 300 K in a few ps. VASP, in r²SCAN at one k-point, without spin, then relaxed each glass's atoms and volume at 0 K. So fast a quench leaves more disorder than a real glass has, and the composition may really crystallise or unmix.", "cell": "Number 2 of 6. One cell's values scatter about the glass's.", "atoms_in_the_cell": {"B": 28, "Ni": 50, "W": 22}, "structure": {"method": "A learned potential's quench, relaxed in r²SCAN by VASP.", "cubic_cell_side_angstrom": 10.135, "positions_angstrom": {"B": [[6.18, 8.36, 2.36], [9.59, 4.36, 6.17], [6.2, 3.76, 7.25], [9.66, 6.35, 9.15], [5.93, 7.92, 8.16], [1.9, 6.98, 1.16], [7.4, 8.35, 6.63], [2.19, 6.2, 7.11], [3.21, 7.63, 2.41], [5.68, 6.05, 4.3], [8.3, 6.86, 6.17], [0.73, 2.94, 9.01], [6.1, 1.7, 2.56], [1.29, 8.51, 10.11], [2.7, 0.49, 2.79], [1.24, 8.4, 5.14], [3.89, 3.02, 4.75], [2.98, 4.38, 4.22], [3.96, 1.26, 9.12], [8.33, 9.75, 0.0], [7.02, 0.96, 9.7], [0.33, 3.08, 2.08], [1.83, 1.37, 6.38], [4.11, 4.01, 0.99], [9.41, 1.12, 6.05], [3.91, 0.32, 7.69], [9.88, 9.85, 2.09], [4.85, 7.35, 9.64]], "Ni": [[5.79, 4.91, 0.67], [5.06, 8.05, 4.06], [3.65, 2.14, 6.57], [10.09, 6.18, 7.08], [2.81, 9.8, 6.18], [9.26, 4.8, 2.38], [8.03, 2.81, 6.48], [4.9, 6.93, 1.64], [2.73, 8.98, 3.93], [9.5, 3.04, 0.33], [1.9, 2.61, 4.87], [8.15, 5.46, 0.01], [7.79, 5.08, 7.06], [2.99, 7.27, 5.6], [1.54, 6.87, 3.23], [3.58, 5.7, 9.8], [7.24, 2.19, 4.0], [5.7, 2.81, 5.6], [2.15, 1.76, 8.36], [2.0, 4.43, 8.09], [9.74, 8.65, 9.02], [8.14, 8.9, 2.1], [1.36, 8.09, 7.07], [8.87, 0.41, 3.88], [1.49, 6.8, 9.07], [1.59, 9.13, 1.84], [2.42, 9.49, 8.73], [2.41, 3.15, 0.15], [0.85, 0.35, 4.97], [6.43, 10.07, 3.5], [3.87, 7.24, 7.82], [2.93, 5.31, 1.85], [0.38, 2.68, 6.84], [0.59, 0.21, 7.41], [4.29, 9.4, 2.15], [9.57, 4.31, 8.46], [6.31, 10.03, 1.1], [7.34, 3.54, 1.89], [0.81, 1.25, 2.71], [6.02, 6.75, 6.18], [10.05, 8.52, 3.64], [7.29, 9.45, 8.36], [9.39, 8.78, 6.08], [3.27, 8.15, 0.33], [1.24, 4.43, 3.27], [1.5, 4.93, 5.66], [3.81, 6.11, 3.81], [3.01, 0.73, 0.69], [4.95, 9.46, 9.22], [8.05, 7.12, 8.15]], "W": [[9.66, 6.14, 4.5], [8.33, 1.32, 1.58], [4.34, 0.93, 4.24], [7.31, 0.37, 5.84], [5.21, 3.96, 3.17], [9.8, 7.29, 1.2], [6.92, 7.7, 0.19], [2.98, 2.68, 2.56], [5.87, 5.68, 8.47], [9.58, 2.94, 4.27], [0.57, 0.64, 0.05], [4.19, 4.85, 6.18], [7.45, 4.73, 4.6], [7.27, 6.23, 2.4], [7.23, 3.3, 9.24], [4.33, 3.6, 8.68], [5.89, 1.44, 7.78], [8.86, 1.35, 8.47], [5.19, 9.15, 6.38], [7.57, 7.96, 4.38], [0.79, 5.02, 0.58], [5.3, 2.16, 0.59]]}}, "density": {"method": "The volume that VASP's r²SCAN gave after the learned potential's quench.", "known_error": "Against 31 measured amorphous metals it was 3% high on average, and its root-mean-square error in a change was 9%.", "g_per_cm3": 11.6}, "resistivity": {"method": "Calculated by the Kubo–Greenwood formula, in r²SCAN without spin, by our plane-wave PAW DFT code, at 500 eV on a shifted 3×3×3 mesh. The formula's delta function is broadened to a half-width of 0.1 eV at 1/e of its height. The conductivity is averaged over the axes. The structure is VASP's relaxed one, with no thermal motion, so the temperature enters only by the Fermi function. Spin–orbit coupling, localisation beyond the cell, and a real sample's impurities, voids and surfaces are left out.", "known_error": "It narrowly missed our bar on 93 measured amorphous metals with under 40% of Mn, Fe and Co. It was about 10% low on average, and the root-mean-square error of the logarithm was 26% (32% among films), against 53% for one constant. By a split made afterwards, the 71 that are based on transition metals give 21% against 28%, with 83% of clearly different pairs in the right order, where our bar is 85%. All ten that measure over 300 µΩ cm came out at 0.4 to 0.7 of that. Only one of the 93 held nitrogen, and none was a boride or phosphide of an early transition metal.", "at_300_k_microohm_cm": 171.0, "at_other_broadenings_microohm_cm": {"0.05 eV": 198.0, "0.2 eV": 175.0, "0.4 eV": 162.0}, "notes_on_the_results": {"cautions": ["Among the checked alloys that were calculated at 100 to 200 µΩ cm, one constant did as well as this method (22%), so a small difference from another such alloy may not be real."]}}, "density_of_states": {"method": "Our sums over the same levels, in r²SCAN without spin, by our plane-wave PAW DFT code, each broadened by exp(−x²/s²) with s = 0.15 eV, and counting both spins.", "known_error": "It wasn't checked against measurements. A measured Sommerfeld coefficient is larger than the bare one, by the electrons' coupling to vibrations and spins.", "at_the_fermi_level_per_ev_and_atom": 0.54}, "run_times": ["r²SCAN ground state and Kubo–Greenwood sums in our DFT code (100 atoms): 156 s on 16 vCPUs (AMD EPYC)."]}